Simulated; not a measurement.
{"material": "monolayer α-In₂Se₃ (tetrahedral In down) on TiS₂", "family": "contacts to monolayer semiconductors", "design": {"channel": "tetra-down-In2Se3", "contact": "TiS2", "face": null}, "system": "monolayer α-In₂Se₃ (tetrahedral In down) on TiS₂", "channel": "α-In₂Se₃ (tetrahedral In down)", "contact": "TiS₂", "contact_structure": "1T", "contact_face": "(0001)", "method": "One unstrained sheet on a slab of the contact, relaxed in r²SCAN+rVV10 by our DFT code, with 0.1 eV of Gaussian smearing, from a structure that the learned potential PET-MAD had chosen and relaxed. The free sheet's HSE06 band edges, with spin–orbit shifts from r²SCAN in VASP, are placed by the electrostatic potential at the sheet's innermost atoms. The values are the cells' weighted mean.", "check_against_measurements": {"summary": "Against published spectra of 18 monolayers on clean conductors (such as those of Bruix et al.), hole barriers were 0.20 eV off (root mean square, and 0.64 at worst), and the change from one channel to another 0.13 eV off, while three monolayer transistors' electron barriers (Xing et al. and Liu et al.) were 0.16 to 0.63 eV under the calculated ones. The change from one contact to another is much less sure: in those spectra it was 0.23 eV off, no better than predicting no change (0.20), and in devices, mostly of thicker flakes that were calculated as one sheet, it was 0.34 eV off against 0.42, a gain that rests on one laboratory's series, with only 5 of 14 large calculated changes measured at half their size or more. One more measured contact gave no result, as its relaxation didn't settle. A later comparison, with one spectrum each of MoSSe, WSSe, PtTe₂, phosphorene, arsenene and PbI₂ (such as that of Sakano et al.), was worse: their hole barriers were 0.38 eV off (0.73 for phosphorene), and a change of channel 0.41 eV, against 0.73 for predicting none. Beyond those, only the dichalcogenides of Mo and W, PtSe₂, InSe and GaSe were compared. The other properties, the metallic compounds and most of the other contacts weren't.", "properties": {"electron barrier": {"bar": "missed, with an error of 0.23 eV in a change of contact in spectra, against 0.20 for predicting no change, though it met the bar in devices and, over all the spectra, for a change of channel", "least_change_taken_as_resolved": "0.45 eV"}, "hole barrier": {"bar": "missed, with an error of 0.23 eV in a change of contact in spectra, against 0.20 for predicting no change, though it met the bar in devices and, over all the spectra, for a change of channel", "least_change_taken_as_resolved": "0.45 eV"}}, "failed": {"a barrier's change between two contacts, against spectra": "an error in a change of 0.23 eV, against a bar of 0.40 and 0.20 for predicting no change, though it beat that against devices"}}, "limits": "This is an ideal, clean and static contact to an undoped sheet, unlike a metal that is evaporated straight onto one. The free sheet's edges are moved rigidly, which leaves out the contact's screening of the gap and the mixing of their states. Barriers read from transistors can be far lower. Only pure Fe, Co and Ni have spin, and no charge density wave is looked for, though a contact's free top layer can relax into one. The sheet can shift one thin slab's work function by up to about 0.3 eV.", "notes": ["its edges are moved with the potential at its middle, so once carriers enter a band that lies on one side, the barriers can be off by about 0.3 eV"], "definitions": "The electron barrier is the sheet's conduction edge less the Fermi level, and the hole barrier the Fermi level less its valence edge. The spacing is between the two facing planes of atoms. The work of separation parts the two without letting either relax.", "free_sheet": {"structure": "α", "lattice_A": [4.028, 4.028], "ionisation_energy_eV": 5.498, "electron_affinity_eV": 3.96}, "values": {"electron_barrier_eV": 1.316, "hole_barrier_eV": 0.221, "work_function_of_slab_underside_eV": 5.917, "vacuum_level_change_on_adding_sheet_eV": 0.729, "rigid_work_of_separation_J_per_m2": 0.244, "spacing_between_outer_planes_A": 3.319}, "cells": [{"contact_thickness": "2 layers", "contact_strains": [0.0228, 0.0228], "area_A2": 42.15, "weight": 0.431, "values": {"electron_barrier_eV": 1.318, "hole_barrier_eV": 0.22, "work_function_of_slab_underside_eV": 5.909, "vacuum_level_change_on_adding_sheet_eV": 0.737, "rigid_work_of_separation_J_per_m2": 0.238, "spacing_between_outer_planes_A": 3.325}, "largest_force_eV_per_A": 0.022, "structure_from_learned_potential": {"cell_A": [[0.0, 6.976, 0.0], [-6.042, -3.488, 0.0], [0.0, 0.0, 32.554]], "symbols": ["Se", "In", "Se", "In", "Se", "Se", "In", "Se", "In", "Se", "Se", "In", "Se", "In", "Se", "S", "S", "S", "S", "Ti", "Ti", "Ti", "Ti", "S", "S", "S", "S", "S", "S", "S", "S", "Ti", "Ti", "Ti", "Ti", "S", "S", "S", "S"], "positions_A": [[-4.321, 0.995, 18.808], [-4.309, 3.323, 20.028], [-4.272, 3.291, 22.548], [-2.254, 2.115, 24.234], [-4.261, 0.954, 25.554], [-0.284, 1.017, 18.83], [-0.282, 3.334, 20.058], [-0.243, 3.295, 22.573], [1.783, 2.116, 24.235], [-0.236, 0.951, 25.544], [-2.283, 4.478, 18.815], [-2.305, 6.814, 20.027], [-2.261, 6.78, 22.547], [-0.235, 5.601, 24.236], [-2.251, 4.441, 25.553], [-0.032, 3.494, 15.561], [-3.04, 1.757, 15.554], [-0.025, -0.005, 15.538], [-3.058, -1.729, 15.54], [-1.022, 1.745, 14.163], [-4.048, 0.004, 14.166], [-1.026, 5.228, 14.164], [-4.045, 3.486, 14.164], [-5.063, -1.734, 12.794], [-2.043, 0.008, 12.796], [-5.063, 1.749, 12.792], [-2.04, 3.493, 12.791], [0.0, 3.488, 9.755], [-3.021, 1.744, 9.755], [0.0, 0.0, 9.755], [-3.021, -1.744, 9.755], [-1.007, 1.744, 8.376], [-4.028, 0.0, 8.376], [-1.007, 5.232, 8.376], [-4.028, 3.488, 8.376], [-5.035, -1.744, 7.0], [-2.014, 0.0, 7.0], [-5.035, 1.744, 7.0], [-2.014, 3.488, 7.0]]}, "structure_after_dft": {"cell_A": [[0.0, 6.976, 0.0], [-6.042, -3.488, 0.0], [0.0, 0.0, 32.554]], "symbols": ["Se", "In", "Se", "In", "Se", "Se", "In", "Se", "In", "Se", "Se", "In", "Se", "In", "Se", "S", "S", "S", "S", "Ti", "Ti", "Ti", "Ti", "S", "S", "S", "S", "S", "S", "S", "S", "Ti", "Ti", "Ti", "Ti", "S", "S", "S", "S"], "positions_A": [[-4.306, 0.989, 18.809], [-4.297, 3.314, 20.045], [-4.277, 3.293, 22.562], [-2.26, 2.124, 24.244], [-4.271, 0.965, 25.565], [-0.268, 1.007, 18.825], [-0.263, 3.321, 20.069], [-0.246, 3.295, 22.58], [1.771, 2.126, 24.245], [-0.245, 0.964, 25.562], [-2.27, 4.472, 18.826], [-2.286, 6.809, 20.043], [-2.264, 6.783, 22.56], [-0.243, 5.615, 24.245], [-2.26, 4.453, 25.562], [-0.026, 3.489, 15.508], [-3.037, 1.753, 15.499], [-0.018, -0.007, 15.486], [-3.051, -1.736, 15.488], [-1.037, 1.761, 14.115], [-4.042, -0.01, 14.115], [-1.021, 5.237, 14.123], [-4.056, 3.481, 14.112], [-5.058, -1.738, 12.746], [-2.037, 0.003, 12.749], [-5.059, 1.745, 12.744], [-2.033, 3.488, 12.744], [0.0, 3.488, 9.786], [-3.021, 1.744, 9.786], [0.0, 0.0, 9.786], [-3.021, -1.744, 9.786], [-1.007, 1.744, 8.413], [-4.028, 0.0, 8.413], [-1.007, 5.232, 8.413], [-4.028, 3.488, 8.413], [-5.035, -1.744, 7.038], [-2.014, 0.0, 7.038], [-5.035, 1.744, 7.038], [-2.014, 3.488, 7.038]]}}, {"contact_thickness": "2 layers", "contact_strains": [-0.0173, -0.0173], "area_A2": 126.45, "weight": 0.569, "values": {"electron_barrier_eV": 1.315, "hole_barrier_eV": 0.223, "work_function_of_slab_underside_eV": 5.923, "vacuum_level_change_on_adding_sheet_eV": 0.723, "rigid_work_of_separation_J_per_m2": 0.249, "spacing_between_outer_planes_A": 3.314}, "largest_force_eV_per_A": 0.01, "structure_from_learned_potential": {"cell_A": [[12.083, 0.0, 0.0], [-6.042, 10.465, 0.0], [0.0, 0.0, 33.024]], "symbols": ["Se", "In", "Se", "In", "Se", "Se", "In", "Se", "In", "Se", "Se", "In", "Se", "In", "Se", "Se", "In", "Se", "In", "Se", "Se", "In", "Se", "In", "Se", "Se", "In", "Se", "In", "Se", "Se", "In", "Se", "In", "Se", "Se", "In", "Se", "In", "Se", "Se", "In", "Se", "In", "Se", "S", "S", "S", "S", "S", "S", "S", "S", "S", "S", "S", "S", "S", "Ti", "Ti", "Ti", "Ti", "Ti", "Ti", "Ti", "Ti", "Ti", "Ti", "Ti", "Ti", "Ti", "S", "S", "S", "S", "S", "S", "S", "S", "S", "S", "S", "S", "S", "S", "S", "S", "S", "S", "S", "S", "S", "S", "S", "S", "S", "S", "Ti", "Ti", "Ti", "Ti", "Ti", "Ti", "Ti", "Ti", "Ti", "Ti", "Ti", "Ti", "Ti", "S", "S", "S", "S", "S", "S", "S", "S", "S", "S", "S", "S", "S"], "positions_A": [[4.138, 6.818, 19.28], [4.149, 9.147, 20.497], [4.175, 9.145, 23.014], [6.195, 7.977, 24.692], [4.185, 6.813, 26.008], [2.14, 10.331, 19.288], [2.152, 12.659, 20.495], [2.171, 12.642, 23.012], [4.188, 11.464, 24.691], [2.171, 10.312, 26.01], [0.138, 13.804, 19.26], [0.119, 16.123, 20.493], [0.152, 16.125, 23.01], [2.173, 14.95, 24.697], [0.155, 13.792, 26.003], [8.188, 6.809, 19.284], [8.203, 9.133, 20.508], [8.216, 9.14, 23.024], [10.223, 7.975, 24.721], [8.203, 6.809, 26.016], [6.186, 10.3, 19.306], [6.188, 12.638, 20.5], [6.199, 12.639, 23.017], [8.209, 11.463, 24.692], [6.198, 10.301, 26.009], [4.181, 13.82, 19.288], [4.162, 16.133, 20.519], [4.184, 16.129, 23.035], [6.202, 14.953, 24.711], [4.186, 13.786, 26.013], [12.216, 6.825, 19.286], [12.224, 9.147, 20.514], [12.236, 9.142, 23.03], [14.254, 7.983, 24.706], [12.244, 6.815, 26.024], [10.217, 10.294, 19.279], [10.218, 12.627, 20.491], [10.226, 12.63, 23.008], [12.239, 11.466, 24.69], [10.226, 10.309, 26.013], [8.209, 13.794, 19.277], [8.179, 16.115, 20.509], [8.201, 16.123, 23.025], [10.227, 14.956, 24.683], [8.222, 13.787, 26.008], [-0.006, 0.002, 15.905], [3.233, 0.81, 15.967], [0.916, 3.209, 15.961], [-1.397, 5.629, 15.989], [-3.726, 8.066, 15.961], [6.51, 1.601, 15.989], [4.181, 4.029, 15.995], [1.868, 6.442, 15.985], [-0.462, 8.857, 15.989], [9.763, 2.391, 15.949], [7.441, 4.83, 15.99], [5.128, 7.262, 15.952], [2.81, 9.656, 15.942], [1.394, 1.342, 14.496], [4.651, 2.144, 14.554], [2.322, 4.555, 14.55], [0.004, 6.97, 14.553], [-2.313, 9.394, 14.538], [7.901, 2.948, 14.544], [5.583, 5.365, 14.546], [3.261, 7.77, 14.52], [0.938, 10.186, 14.54], [-0.936, 3.755, 14.529], [-3.249, 6.176, 14.548], [6.516, 8.588, 14.488], [10.226, 0.53, 14.475], [-0.467, 1.893, 13.065], [2.8, 2.695, 13.1], [0.466, 5.104, 13.11], [-1.854, 7.51, 13.113], [-4.165, 9.929, 13.073], [6.039, 3.486, 13.115], [3.72, 5.891, 13.105], [1.386, 8.312, 13.104], [5.114, 0.272, 13.11], [9.288, 4.297, 13.106], [6.979, 6.691, 13.094], [4.643, 9.109, 13.059], [8.345, 1.076, 13.086], [0.0, 0.0, 9.874], [3.253, 0.805, 9.874], [0.93, 3.22, 9.874], [-1.394, 5.635, 9.874], [-3.718, 8.05, 9.874], [6.506, 1.61, 9.874], [4.183, 4.025, 9.874], [1.859, 6.44, 9.874], [-0.465, 8.855, 9.874], [9.76, 2.415, 9.874], [7.436, 4.83, 9.874], [5.112, 7.245, 9.874], [2.788, 9.66, 9.874], [1.394, 1.342, 8.439], [4.648, 2.147, 8.439], [2.324, 4.562, 8.439], [0.0, 6.976, 8.439], [-2.324, 9.391, 8.439], [7.901, 2.952, 8.439], [5.577, 5.366, 8.439], [3.253, 7.781, 8.439], [0.93, 10.196, 8.439], [-0.93, 3.756, 8.439], [-3.253, 6.171, 8.439], [6.506, 8.586, 8.439], [10.224, 0.537, 8.439], [-0.465, 1.878, 7.0], [2.788, 2.683, 7.0], [0.465, 5.098, 7.0], [-1.859, 7.513, 7.0], [-4.183, 9.928, 7.0], [6.042, 3.488, 7.0], [3.718, 5.903, 7.0], [1.394, 8.318, 7.0], [5.112, 0.268, 7.0], [9.295, 4.293, 7.0], [6.971, 6.708, 7.0], [4.648, 9.123, 7.0], [8.366, 1.073, 7.0]]}, "structure_after_dft": {"cell_A": [[12.083, 0.0, 0.0], [-6.042, 10.465, 0.0], [0.0, 0.0, 33.024]], "symbols": ["Se", "In", "Se", "In", "Se", "Se", "In", "Se", "In", "Se", "Se", "In", "Se", "In", "Se", "Se", "In", "Se", "In", "Se", "Se", "In", "Se", "In", "Se", "Se", "In", "Se", "In", "Se", "Se", "In", "Se", "In", "Se", "Se", "In", "Se", "In", "Se", "Se", "In", "Se", "In", "Se", "S", "S", "S", "S", "S", "S", "S", "S", "S", "S", "S", "S", "S", "Ti", "Ti", "Ti", "Ti", "Ti", "Ti", "Ti", "Ti", "Ti", "Ti", "Ti", "Ti", "Ti", "S", "S", "S", "S", "S", "S", "S", "S", "S", "S", "S", "S", "S", "S", "S", "S", "S", "S", "S", "S", "S", "S", "S", "S", "S", "S", "Ti", "Ti", "Ti", "Ti", "Ti", "Ti", "Ti", "Ti", "Ti", "Ti", "Ti", "Ti", "Ti", "S", "S", "S", "S", "S", "S", "S", "S", "S", "S", "S", "S", "S"], "positions_A": [[4.157, 6.82, 19.184], [4.163, 9.144, 20.423], [4.173, 9.146, 22.936], [6.19, 7.982, 24.608], [4.176, 6.818, 25.924], [2.159, 10.326, 19.191], [2.165, 12.656, 20.409], [2.165, 12.641, 22.924], [4.177, 11.474, 24.608], [2.161, 10.316, 25.925], [0.15, 13.802, 19.159], [0.137, 16.12, 20.406], [0.146, 16.125, 22.922], [2.163, 14.959, 24.602], [0.148, 13.798, 25.919], [8.199, 6.811, 19.18], [8.216, 9.134, 20.418], [8.209, 9.143, 22.932], [10.218, 7.983, 24.612], [8.202, 6.818, 25.926], [6.192, 10.301, 19.211], [6.201, 12.639, 20.418], [6.193, 12.637, 22.932], [8.206, 11.472, 24.603], [6.192, 10.309, 25.924], [4.191, 13.812, 19.186], [4.179, 16.132, 20.419], [4.178, 16.127, 22.933], [6.194, 14.961, 24.61], [4.178, 13.799, 25.925], [12.231, 6.823, 19.175], [12.236, 9.144, 20.417], [12.234, 9.144, 22.932], [14.246, 7.987, 24.612], [12.233, 6.822, 25.93], [10.227, 10.296, 19.175], [10.232, 12.627, 20.402], [10.222, 12.632, 22.918], [12.231, 11.474, 24.599], [10.22, 10.312, 25.924], [8.217, 13.79, 19.176], [8.193, 16.114, 20.414], [8.2, 16.122, 22.929], [10.22, 14.961, 24.596], [8.211, 13.796, 25.922], [-0.005, 0.001, 15.81], [3.234, 0.808, 15.869], [0.916, 3.208, 15.861], [-1.397, 5.628, 15.887], [-3.727, 8.066, 15.86], [6.511, 1.599, 15.89], [4.181, 4.029, 15.897], [1.87, 6.442, 15.882], [-0.463, 8.857, 15.887], [9.764, 2.392, 15.85], [7.441, 4.83, 15.891], [5.126, 7.262, 15.851], [2.808, 9.655, 15.842], [1.391, 1.345, 14.403], [4.649, 2.146, 14.464], [2.32, 4.557, 14.452], [0.001, 6.973, 14.455], [-2.318, 9.396, 14.439], [7.898, 2.951, 14.45], [5.579, 5.366, 14.454], [3.258, 7.773, 14.42], [0.935, 10.19, 14.441], [-0.938, 3.756, 14.43], [-3.253, 6.177, 14.449], [6.512, 8.59, 14.394], [10.223, 0.532, 14.385], [-0.466, 1.892, 12.98], [2.802, 2.695, 13.013], [0.467, 5.104, 13.021], [-1.853, 7.51, 13.023], [-4.166, 9.93, 12.986], [6.039, 3.486, 13.029], [3.722, 5.889, 13.016], [1.386, 8.311, 13.014], [5.114, 0.275, 13.021], [9.286, 4.296, 13.017], [6.978, 6.691, 13.006], [4.644, 9.111, 12.973], [8.346, 1.077, 12.999], [0.0, 0.0, 10.066], [3.253, 0.805, 10.066], [0.93, 3.22, 10.066], [-1.394, 5.635, 10.066], [-3.718, 8.05, 10.066], [6.506, 1.61, 10.066], [4.183, 4.025, 10.066], [1.859, 6.44, 10.066], [-0.465, 8.855, 10.066], [9.76, 2.415, 10.066], [7.436, 4.83, 10.066], [5.112, 7.245, 10.066], [2.788, 9.66, 10.066], [1.394, 1.342, 8.638], [4.648, 2.147, 8.638], [2.324, 4.562, 8.638], [0.0, 6.976, 8.638], [-2.324, 9.391, 8.638], [7.901, 2.952, 8.638], [5.577, 5.366, 8.638], [3.253, 7.781, 8.638], [0.93, 10.196, 8.638], [-0.93, 3.756, 8.638], [-3.253, 6.171, 8.638], [6.506, 8.586, 8.638], [10.224, 0.537, 8.638], [-0.465, 1.878, 7.206], [2.788, 2.683, 7.206], [0.465, 5.098, 7.206], [-1.859, 7.513, 7.206], [-4.183, 9.928, 7.206], [6.042, 3.488, 7.206], [3.718, 5.903, 7.206], [1.394, 8.318, 7.206], [5.112, 0.268, 7.206], [9.295, 4.293, 7.206], [6.971, 6.708, 7.206], [4.648, 9.123, 7.206], [8.366, 1.073, 7.206]]}}], "notes_on_the_results": {"notes": ["the sheet is polar, so its ionisation energy and affinity are those of the side that faces the contact; on the free sheet's far side the vacuum level differs from that side's by +1.36 eV, in r²SCAN", "in the slab's own method the sheet's valence edge lies at −0.07 eV from the Fermi level, so with 0.1 eV of smearing holes enter that band and hold the Fermi level there; the hole barrier uses HSE06's edge with its spin–orbit shift, which lies at −0.15 eV from that one"]}, "run_times": ["starting structure from the learned potential PET-MAD, 2 runs (39 to 123 atoms): 27 to 37 s each on 16 vCPUs (AMD EPYC).", "r²SCAN+rVV10 relaxation in our DFT code (39 atoms): 104 s on 16 vCPUs (AMD EPYC).", "r²SCAN+rVV10 single point in our DFT code (39 atoms): 126 s on 16 vCPUs (Intel Xeon).", "r²SCAN+rVV10 single points on the whole and its two parts in our DFT code (39 atoms): 70 s on 16 vCPUs (AMD EPYC).", "r²SCAN+rVV10 relaxation in our DFT code (123 atoms): 616 s on 60 vCPUs (AMD EPYC).", "r²SCAN+rVV10 single point in our DFT code (123 atoms): 175 s on 60 vCPUs (AMD EPYC).", "r²SCAN+rVV10 single points on the whole and its two parts in our DFT code (123 atoms): 450 s on 60 vCPUs (AMD EPYC)."]}